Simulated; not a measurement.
{"formula": "BaAg2SnTeS3", "space_group": "P1", "property": "surface energy and band edges", "of": {"face": "(0 1 0)", "terminations": ["half a plane of Ba, with S at 0.63 Å beneath it as cut", "half a plane of Ba, with Te at 0.79 Å beneath it as cut"]}, "method": {"name": "r²SCAN+rVV10 on a slab", "program": "dft"}, "notes": ["The cut leaves half of one plane on each side, and a face that ends in a whole plane can have very different values.", "The slab's two sides differ, so its energy and stress are their means, and any pair of numbers is in the order of the terminations.", "The slab is bare and stoichiometric. A learned potential (PET-OMat) chose its cut.", "The values leave out spin–orbit coupling.", "The remaining notes are on the crystal's structure and ground state.", "r²SCAN+rVV10 puts Cu's and Ag's filled d levels too high, so such a compound's gap is typically 0.6 to 1.1 eV too narrow, and can close."], "caution": "Some of these results are doubtful; see the notes after them.", "structure": {"cell": {"a": 6.389, "b": 6.461, "c": 6.669, "alpha": 112.55, "beta": 114.4, "gamma": 99.25}, "sites": [["Ag", "1a", 0, 0, 0], ["Ag", "1a", 0.3959, 0.3337, 0.018], ["Ba", "1a", 0.2113, 0.6538, 0.5408], ["Sn", "1a", 0.661, 0.1116, 0.4729], ["Te", "1a", 0.0372, 0.5102, 0.9189], ["S", "1a", 0.2908, 0.143, 0.4709], ["S", "1a", 0.6545, 0.1035, 0.1055], ["S", "1a", 0.7195, 0.7677, 0.5132]], "relaxed_in": "r²SCAN+rVV10", "starting_structure": "a calculated one from the Open Quantum Materials Database", "slab": {"atoms": 64, "thickness_A": 22.1, "surface_cell": {"a": 7.08, "b": 10.98, "gamma": 92.7}}}, "values": {"mean_surface_energy_J_per_m2": null, "ionisation_energy_eV": null, "electron_affinity_eV": null}, "ground_state": {"method": "r²SCAN+rVV10", "program": "dft", "energy_above_hull_meV_per_atom": 56, "magnetic_order": "none"}, "notes_on_the_results": {"notes": ["As cut, the slab seems to have an electric field inside, from a polar cut or from charge that passes between its sides, and it wasn't relaxed. Another termination of this face needn't have one. Such a field tilts a slab's levels, and makes its energy depend on its thickness. So its figures are unreliable, and none is given as a value.", "The cut breaks 7.7 Ba–S (3.28 to 3.63 Å), 2.6 Ag–S (2.90 Å), 2.6 Ag–Te (3.07 Å) and 2.6 Ba–Te (3.49 to 3.50 Å) bonds per nm², for the two new faces together."], "on_the_method": {"known_error": "None applies, since it gives no value."}}, "run_times": {"this_property": ["The learned potential PET-OMat, first guess at the structure, which DFT may not use (8 atoms): 10 s on 4 vCPUs (Intel Xeon).", "The learned potential PET-OMat, screening and relaxations of candidate slabs, 6 runs (at most 128 atoms): from 60 s (1 face) to 3.1 min (13 faces) on 16 vCPUs, summing to 9.3 min.", "r²SCAN+rVV10 single point, 19 runs: from 9 s (8 atoms, 160 k-points) to 5.6 min (80 atoms, 45 k-points, cell with vacuum) on 16 vCPUs, summing to 23 min.", "r²SCAN+rVV10 relaxation in a fixed cell (32 atoms, 12 k-points, cell with vacuum, 7 steps): 46 s on 16 vCPUs (AMD EPYC).", "r²SCAN+rVV10 single point with band energies, 2 runs (8 atoms, bands at 1 k-point): 9 s (80 k-points) and 11 s (100 k-points) on 4 vCPUs (AMD EPYC).", "HSE06 single point with band energies (8 atoms, 80 k-points, bands at 2 k-points): 38 s on 16 vCPUs (AMD EPYC).", "Together these used 9.0 vCPU-hours.", "These runs were for 7 cuts of its faces together."]}}